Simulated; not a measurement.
{"formula": "Sr4Nb2O9", "space_group": "P6_3/m", "property": "relaxed structure and formation energy", "method": {"name": "r²SCAN", "program": "dft", "known_error": "On oxides and halides in our tests, it missed measured formation enthalpies by 0.07 eV per atom and volumes by 1% on average. Its competing phases and elements may have used any of our builds. Put on one zero, their energies agreed within 0.13 meV per atom in nine of ten, but about one magnetic run in fifty ended in another state."}, "notes": ["The hull is built from a list of measured and predicted phases of these elements, in the same method. Most of those were relaxed by a learned potential and then loosely by DFT, which in a few left the potential's cell as it was.", "In our tests the cohesive energies of 22 transition metals missed by 0.4 eV per atom on average, and a compound carries its elements' errors in proportion.", "A label such as Sr1 counts that element's sites, in the structure's order.", "The formation energy is relative to fcc Sr (ferromagnetic in r²SCAN, unlike the real metal; the moments lower that metal by about 8 meV per Sr atom), bcc Nb and O₂ molecules.", "In a wide-gap oxide of Ti, V, Nb, Ta, Mo or W, the gap in r²SCAN is typically 0 to 15% below the measured edge of absorption, by our tests."], "caution": "Some of these results are doubtful; see the notes after them.", "values": {"formation_energy_eV_per_atom": -3.182, "energy_above_hull_meV_per_atom": 0, "cohesive_energy_eV_per_atom": 6.22, "band_gap_eV": 4.34, "gap_is_direct": false, "least_direct_gap_eV": 4.41, "density_g_per_cm3": 4.8, "volume_Å3_per_atom": 15.68, "magnetic_order": "none", "dimensions_of_bonding": 3, "is_polar": false, "nearest_neighbours_Å": {"Nb–O": 1.88, "Sr–O": 2.46}, "neighbours": {"Sr1": "9 O (3 at 2.53 and 6 at 2.96 Å) [3 more O at 3.36 Å]", "Sr2": "6 O at 2.47 Å [SrO₆ octahedron, angles 82 to 98°]", "Sr3": "6 O (3 at 2.46 and 3 at 2.60 Å)", "Nb": "6 O (3 at 1.88 and 3 at 2.17 Å) [NbO₆ octahedron, uneven bonds, angles 77 to 103°]", "O1": "2 Nb at 2.17 Å (88° apart) and 3 Sr (1 at 2.53 and 2 at 2.60 Å)", "O2": "1 Nb at 1.88 Å and 3 Sr (1 at 2.46, 1 at 2.47 and 1 at 2.96 Å)"}, "shortest_distances_of_other_pairs_Å": {"Nb–Nb": 3.01, "Sr–Nb": 3.41, "Sr–Sr": 3.49}, "lowest_mixture_of_other_formulas": [{"formula": "Sr6Nb2O11", "space_group": "P1", "share_of_atoms": 0.543, "formation_energy_eV_per_atom": -3.145, "structure_is_from": "Alexandria"}, {"formula": "Sr5Nb4O15", "space_group": "P-3c1", "share_of_atoms": 0.457, "formation_energy_eV_per_atom": -3.215, "structure_is_from": "the Materials Project"}], "energy_above_that_mixture_meV_per_atom": -5}, "structure": {"cell": {"a": 5.883, "c": 15.692}, "sites": [["Sr", "2a", 0, 0, 0.25], ["Sr", "2b", 0, 0, 0], ["Sr", "4f", "1/3", "2/3", 0.1389], ["Nb", "4f", "1/3", "2/3", 0.6542], ["O", "6h", 0.448, 0.0374, 0.25], ["O", "12i", 0.0826, 0.3501, 0.6032]], "relaxed_in": "r²SCAN", "before_relaxation": {"source": "a calculated one from the Materials Project", "space_group": "P-1", "cell": {"a": 5.933, "b": 5.96, "c": 15.812, "alpha": 90, "beta": 89.98, "gamma": 60.2}, "sites": [["Sr", "1a", 0, 0, 0], ["Sr", "1b", 0, 0, 0.5], ["Sr", "2i", 0.0037, 0.0088, 0.2476], ["Sr", "2i", 0.3342, 0.3397, 0.1435], ["Sr", "2i", 0.3367, 0.3591, 0.3669], ["Nb", "2i", 0.3313, 0.3244, 0.8436], ["Nb", "2i", 0.3369, 0.3057, 0.6509], ["O", "2i", 0.0398, 0.5441, 0.7476], ["O", "2i", 0.0737, 0.2321, 0.6122], ["O", "2i", 0.0762, 0.262, 0.8949], ["O", "2i", 0.2725, 0.6376, 0.8967], ["O", "2i", 0.2776, 0.599, 0.5861], ["O", "2i", 0.3476, 0.9276, 0.1053], ["O", "2i", 0.3537, 0.9532, 0.4021], ["O", "2i", 0.4117, 0.0158, 0.7504], ["O", "2i", 0.4494, 0.6062, 0.2562]]}}, "notes_on_the_results": {"notes": ["DFT reaches this structure both by itself and after a learned potential has taken the relaxation's first steps. Its relaxation looked for no distortion of lower symmetry, except any that an order of spins or orbitals brings. A separate calculation of its harmonic phonons, in the same method, gave an imaginary mode. That may mean that the crystal would distort at 0 K. These values are for the structure as given.", "The crystal's relaxation began in space group P-1 with 30 atoms in the primitive cell, and ended within 0.03 Å of the higher symmetry of space group P6_3/m.", "Through its 9 O, Sr1 shares faces with 2 Sr, and edges with 6 Sr and 6 Nb. Through its 6 O, Sr2 shares faces with 2 Sr, and corners with 6 Sr (Sr–O–Sr 110°) and 6 Nb. Through its 6 O, Sr3 shares a face with 1 Sr, edges with 3 Sr and 3 Nb, and corners with 3 Sr (Sr–O–Sr 110°) and 3 Nb. Through its 6 O, Nb shares a face with 1 Nb, edges with 6 Sr, and corners with 6 Sr.", "Another structure of this formula, one from the Materials Project in space group C2/c, lies 8 meV per atom above the crystal.", "No moments survive from a start with parallel spins.", "The band gap is indirect, from M to Γ. The least direct gap lies at Γ."]}, "run_times": {"relaxation_and_ground_state": ["The learned potential PET-MAD, first guess at the structure, which DFT may not use (30 atoms): 16 s on 4 vCPUs (AMD EPYC).", "r²SCAN single point, 2 runs (30 atoms, 24 k-points, spin-polarised): 15 to 17 s each on 16 vCPUs (AMD EPYC).", "r²SCAN relaxation, 3 runs (30 atoms): from 10 s (16 k-points, 7 steps) to 27 s (112 k-points, 2 steps) on 16 vCPUs (AMD EPYC), summing to 56 s.", "r²SCAN single point with band energies, 2 runs (30 atoms, 24 k-points): 17 s (bands at 43 k-points) and 27 s (bands at 101 k-points) on 16 vCPUs (AMD EPYC).", "Together these used 36 vCPU-minutes."]}}